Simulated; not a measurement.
{"what": "The least recoil energy that knocks HfF off a surface, as in sputtering and in the ion step of plasma atomic layer etching", "surface": "amorphous HfO₂ with 6.7 OH per nm², then modified (OH replaced by F: 1 in the cell, or 0.8 per nm²)", "kick": "It's given to the group HfF, led by its Hf, along the outward normal. All its atoms get the same velocity, whereas a real collision usually hits one. Of a recoil of the Hf alone, only 90% would be the motion of the group as a whole, so its threshold could be quite different.", "series": "Other records change the material, its ending, the modifier, its coverage, the kicked atoms or the angle.", "method": "Born–Oppenheimer molecular dynamics in plane-wave PAW DFT, with r²SCAN in VASP, a cutoff of 400 eV and no dipole correction. It has Γ alone, Gaussian smearing of 0.08 eV, whose free energy it follows, and the PAW files F, H, Hf_pv and O.", "search": "The kicked atoms are given one common velocity, and the rest start still, at 0 K. Velocity Verlet moves them on VASP's forces, with no thermostat and a time step that keeps each move under about 0.1 Å. As bonds stretch, the electrons are solved again from spin-polarised starts, and a lower state is taken. A trial near the threshold then goes back to about where that state became the lower. The energy that it still gains is added to the outward motion of the kicked atoms and their ligands. A trial ends once the leading atom has turned back, or has come clear, with whatever it carries, by 2.5 Å more than the covalent radii's sum and at least 4 Å, or by 0.8 Å less once it's over the whole slab and pulled by under 0.2 eV/Å. One that does neither in 1.6 ps or 700 steps, or that nears the slab's next image, counts as not leaving. One that is clear counts as leaving if it has energy to spare. That is its kinetic energy along the normal, less the binding that remains and the numerical drift of the total energy, of which a hot molecule, or one with atoms that weren't kicked, is charged only its rise's share. The binding comes from the slab and the fragment calculated apart, each neutral and as it stands. Kicks are tried until one that takes it off and one that doesn't lie within 6%. That assumes that a stronger kick never does less, which can fail where the atom runs into others or can take them with it. Where that seemed likely, a weaker kick was tried too.", "limits": "This is one site and one direction, and counts only the first flight. What leaves is taken to be neutral, and the electrons stay in their lowest state that was found. Their total spin is free to change, which a real flight may be too quick for, and would then cost more. There are no vibrations, which would spread the threshold, and no spin–orbit coupling, which would lower it for a heavy open-shell atom. It isn't the ion energy at which sputtering begins, since an ion passes on only part of its energy, and that has to be turned outwards.", "check_against_measurements": "Three thresholds in r²SCAN were checked against electron-beam damage. A threshold's largest part is the energy to free an atom, which was checked by 24 elements' cohesive energies, without zero-point or spin–orbit terms. In r²SCAN those are a mean of 0.36 eV (6%) off, and the differences between elements 0.51 eV (25%), of which 94% have the right sign. The three thresholds meet the marks that were set beforehand, and those differences miss theirs, of 20%. Neither check has a surface of this sort, so it's unchecked.", "slab": "Hf₂₈FH₁₃O₆₂, over 119 Å². The slab was cut from a glass that the learned potential PET-MAD-S 1.6 quenched from the melt, and that r²SCAN+rVV10 relaxed to zero stress. Its lower part is held, and carries three split water molecules. That potential placed the water, and annealed the slab, and r²SCAN+rVV10 then chose among several forms. Of the surface before its modification: This is one patch of 1.2 nm² of one glass, whose sites differ from each other and from other patches'. The modified layer is the lowest, in r²SCAN+rVV10 in our DFT code, of those that learned potentials proposed after 4,668 trial structures. A plasma leaves a layer that is less ordered, and often thicker. Its lattice is r²SCAN+rVV10's, from our DFT code. Its free atoms were relaxed in r²SCAN in VASP, to a largest force of 0.03 eV/Å.", "threshold_in_r²SCAN": {"eV": 15.2, "between_eV": [14.6, 15.4], "found": "where the spare energy vanishes, by interpolation", "the_Hf_leaves_just_above_it_as": "HfF(OH)₄"}, "doubts": ["Some of these results are doubtful; see the notes after them."], "the_kicked_atoms": {"about": "In r²SCAN, before the kick. Bonds are judged by distance, up to 1.25 times the covalent radii's sum, but none is counted between a compound's cations, and only one for an H on a non-metal. Bader's charges scatter by about 0.1 e between like atoms.", "kicked_mass_Da": 197.5, "depth_of_the_Hf_under_the_highest_atom_Å": 1.67, "bonds_to_the_rest_Å": {"Hf–O": [2.04, 2.09, 2.16, 2.2, 2.2, 2.33]}, "bonds_within_the_group_Å": {"Hf–F": [1.97]}, "in_the_way": "Going straight, a kicked Hf would pass 2.18 Å from H 97. They're 2.73 Å apart at rest, and their covalent radii sum to 2.06. That atom is carried off too.", "Bader_charges_e": {"the_kicked_Hf": 2.67, "the_whole_group": 1.93, "mean_of_the_atoms_that_hold_it": {"O": -1.32}}, "the_slab's_gap_on_these_k_points_eV": 4.3}, "frozen_removal_energy": {"about": "The energy to take the kicked atoms far away with every atom frozen, theirs and the slab's, as single points on the r²SCAN structure. The slab and the free atoms are each neutral, and each the lowest that a few starting spins led to. The other methods start from r²SCAN's electronic states, and only rVV10 has long-range dispersion. Nothing relaxes, so it's more than a desorption energy.", "eV": {"r²SCAN": 20.36, "r²SCAN+rVV10": 20.67, "PBEsol": 20.05, "RPBE": 17.86, "HSE06": 20.42}, "the_methods": "agree that it costs energy", "spread_eV": 2.81, "spread_%_of_r²SCAN's": 13.8, "moments_in_r²SCAN_μB": {"free HfF": 1, "the slab that is left": 3.0}}, "trials_in_r²SCAN": [{"kick_eV": 11.6, "outcome": "the Hf turned back", "after_fs": 472, "steps_calculated": 335, "highest_rise_of_the_group's_centre_Å": 4.38, "drift_of_the_total_energy_%_of_the_kick": 7.5}, {"kick_eV": 14.6, "outcome": "HfF(OH)₄ comes clear, but would fall back", "after_fs": 302, "steps_calculated": 224, "highest_rise_of_the_group's_centre_Å": 5.76, "kinetic_energy_along_the_normal_eV": 2.38, "binding_that_remains_eV": 2.91, "spare_eV": -0.73, "drift_of_the_total_energy_%_of_the_kick": 4.7}, {"kick_eV": 15.4, "outcome": "HfF(OH)₄ leaves", "after_fs": 289, "steps_calculated": 228, "highest_rise_of_the_group's_centre_Å": 5.97, "kinetic_energy_along_the_normal_eV": 3.12, "binding_that_remains_eV": 2.69, "spare_eV": 0.23, "drift_of_the_total_energy_%_of_the_kick": 4.5}, {"kick_eV": 17.28, "outcome": "HfF(OH)₄ leaves", "after_fs": 184, "steps_calculated": 136, "highest_rise_of_the_group's_centre_Å": 4.64, "kinetic_energy_along_the_normal_eV": 5.59, "binding_that_remains_eV": 3.07, "spare_eV": 2.32, "drift_of_the_total_energy_%_of_the_kick": 3.0}, {"kick_eV": 28.8, "outcome": "HfF(OH)₄ leaves", "after_fs": 137, "steps_calculated": 113, "highest_rise_of_the_group's_centre_Å": 5.02, "kinetic_energy_along_the_normal_eV": 15.28, "binding_that_remains_eV": 2.48, "spare_eV": 12.49, "drift_of_the_total_energy_%_of_the_kick": 2.1}], "the_slowest_flight_that_left": {"about": "In r²SCAN, after the kick of 15.4 eV. The rise, the kinetic energy and the pull are along the normal, for the centre of mass of the kicked atoms with any ligands that hung on them, less any that have broken away. Their moment is that within the PAW spheres, which hold only part of it.", "columns": ["fs", "rise_Å", "kinetic_energy_eV", "the_cell's_potential_energy_eV", "pull_back_eV_per_Å", "moment_μB"], "rows": [[13.3, 0.5, 13.57, 1.51, 5.71, 0.0], [28.3, 1.02, 10.64, 3.21, 5.44, 0.0], [44.8, 1.52, 8.08, 4.37, 4.57, 0.0], [64.3, 2.04, 7.19, 6.51, -1.31, 0.0], [82.3, 2.51, 5.99, 7.58, 6.3, 0.0], [107.8, 3.02, 2.87, 8.2, 3.16, 0.0], [137.63, 3.5, 2.62, 8.11, 1.25, 0.0], [170.62, 4.0, 2.36, 9.27, -1.94, 0.0], [200.13, 4.51, 3.61, 9.74, -0.34, 0.0], [228.26, 5.02, 2.93, 9.79, 1.44, 0.0], [258.12, 5.5, 2.62, 10.63, -0.39, 0.0]], "hardest_pull_eV_per_Å": 6.94, "at_a_rise_of_Å": 2.64, "as_HfF(OH)₄_comes_clear": {"angle_from_the_normal_deg": 10, "kinetic_energy_of_its_sideways_motion_eV": 0.09, "kinetic_energy_of_its_rotation_and_vibration_eV": 1.13, "kinetic_energy_of_the_slab_eV": 0.94, "largest_move_of_an_atom_of_the_slab_Å": 1.1}}, "tests_of_the_method": {"The frozen removal energy in r²SCAN on a shifted 2×2 mesh": {"eV": 20.36, "difference_eV": 0.0, "difference_%": 0.0}}, "structure": {"about": "In Å, with atoms counted from 0.", "cell": [[11.045, 0.0, 0.0], [-0.301, 10.819, 0.0], [0.0, 0.0, 26.5]], "symbols": ["O", "O", "O", "Hf", "Hf", "O", "O", "O", "Hf", "O", "Hf", "Hf", "O", "O", "O", "O", "O", "Hf", "O", "Hf", "Hf", "O", "O", "O", "O", "O", "O", "Hf", "O", "O", "Hf", "O", "Hf", "Hf", "O", "Hf", "O", "O", "O", "Hf", "O", "H", "H", "O", "H", "H", "O", "H", "H", "O", "Hf", "O", "O", "O", "O", "O", "Hf", "Hf", "O", "O", "Hf", "O", "O", "Hf", "O", "O", "O", "O", "Hf", "O", "Hf", "O", "Hf", "O", "O", "O", "O", "Hf", "O", "Hf", "O", "Hf", "Hf", "O", "O", "O", "O", "Hf", "O", "O", "O", "O", "Hf", "O", "H", "O", "H", "H", "O", "H", "H", "H", "F", "H"], "positions": [[4.261, 1.958, 4.916], [9.528, 8.735, 4.066], [10.165, 4.413, 4.75], [1.026, 4.792, 4.981], [-0.088, 9.996, 4.558], [4.146, 7.474, 2.655], [6.901, 8.256, 4.61], [1.971, 3.436, 3.627], [3.057, 7.979, 4.209], [5.046, 4.194, 6.951], [2.333, 1.742, 4.914], [5.618, 2.347, 6.356], [9.872, 0.572, 5.287], [7.57, 2.533, 5.751], [1.544, 9.102, 3.87], [0.983, 5.385, 6.872], [2.018, 6.307, 4.3], [8.725, 8.243, 5.782], [9.403, 6.454, 6.39], [8.717, 4.309, 6.109], [5.617, 9.168, 6.042], [10.53, 9.066, 6.431], [4.279, 2.08, 8.061], [5.564, 0.263, 6.567], [1.72, 0.124, 5.932], [3.958, 7.954, 6.117], [6.887, 7.56, 6.973], [8.797, 1.012, 6.78], [7.66, 9.826, 6.836], [9.74, 2.813, 7.216], [-0.152, 6.857, 7.828], [7.726, 4.499, 7.956], [0.732, 10.249, 7.7], [0.517, 3.438, 7.92], [1.548, 3.061, 6.13], [6.206, 5.764, 7.69], [1.466, 8.172, 7.661], [6.846, 1.814, 8.203], [5.192, 9.052, 8.168], [3.387, 7.977, 8.179], [6.962, 5.309, 5.578], [6.879, 6.044, 4.958], [6.892, 8.544, 3.691], [1.034, 0.885, 3.479], [0.503, 1.544, 3.021], [2.618, 3.776, 3.006], [4.565, 9.685, 4.312], [4.377, 10.627, 4.22], [3.936, 6.808, 2.0], [4.18, 6.117, 8.323], [4.028, 4.004, 8.753], [9.41, 8.091, 8.783], [9.953, 0.169, 8.255], [10.308, 5.039, 8.591], [5.768, 4.24, 9.603], [2.795, 10.172, 8.547], [5.155, 0.299, 8.628], [7.382, 8.691, 8.742], [0.965, 1.476, 8.33], [3.892, 2.858, 11.305], [7.474, 3.125, 9.608], [-0.069, 3.152, 10.22], [0.396, 6.867, 9.906], [4.184, 4.654, 12.762], [6.748, 6.881, 9.459], [0.451, 9.909, 9.72], [4.417, 0.18, 10.513], [6.68, 10.449, 9.485], [10.785, 1.064, 9.978], [8.284, 4.696, 10.792], [10.226, 5.151, 10.57], [8.855, 1.724, 10.244], [2.25, 10.092, 10.744], [2.097, 3.846, 9.147], [6.563, 1.864, 11.081], [7.947, 8.758, 10.817], [3.011, 8.11, 10.232], [10.16, 8.595, 10.736], [5.865, 5.344, 11.826], [7.434, 6.69, 11.369], [5.046, 2.807, 13.579], [7.913, 0.132, 11.122], [4.935, 1.329, 12.079], [1.566, 1.225, 11.054], [9.622, 10.517, 11.363], [6.248, 10.708, 12.684], [0.749, 5.05, 11.797], [1.86, 3.324, 11.148], [9.468, 6.836, 11.587], [3.193, 5.194, 10.998], [3.121, 10.681, 12.684], [0.991, 8.61, 11.84], [1.926, 6.801, 11.36], [2.971, 6.443, 13.146], [3.123, 6.916, 13.971], [2.351, 3.603, 13.224], [1.677, 4.168, 13.627], [5.527, 2.936, 14.403], [6.726, 7.639, 12.973], [6.195, 7.143, 13.613], [5.787, 4.895, 10.904], [6.17, 9.787, 13.004], [4.942, 5.367, 14.433], [2.533, 10.719, 13.448]], "held_atoms": [0, 1, 2, 3, 4, 5, 6, 7, 8, 9, 10, 11, 12, 13, 14, 15, 16, 17, 18, 19, 20, 21, 22, 23, 24, 25, 26, 27, 28, 29, 30, 31, 32, 33, 34, 35, 36, 37, 38, 39, 40, 41, 42, 43, 44, 45, 46, 47, 48], "kicked_atoms": [63, 102], "direction_of_the_kick": [0, 0, 1], "moves_of_over_0.2_Å_by_the_end_of_the_trial_at_15.4_eV": {"O 52": [-0.26, -0.04, 0.17], "O 59": [-0.18, -0.05, 0.82], "O 62": [0.21, -0.23, -0.14], "Hf 63": [-0.4, -0.22, 5.98], "O 66": [-0.09, 0.31, -0.01], "O 67": [-0.17, -0.03, 0.21], "O 73": [-0.03, -0.3, 0.02], "O 78": [-0.33, -0.56, 7.93], "Hf 79": [0.11, -0.26, -0.21], "O 80": [-0.45, 0.87, 3.27], "O 85": [0.04, 0.15, 0.24], "O 86": [0.24, 0.01, 0.05], "Hf 87": [0.16, 0.1, 0.07], "O 89": [-0.02, -0.12, -0.38], "O 90": [0.1, -0.23, -0.09], "O 91": [0.03, -0.14, -0.19], "Hf 92": [0.14, -0.07, -0.24], "O 93": [0.48, -0.2, 4.81], "H 94": [0.56, -0.58, 3.05], "O 95": [-0.33, -0.03, 4.81], "H 96": [-0.18, -1.13, 5.02], "H 97": [-0.16, 1.26, 2.16], "O 98": [-0.15, -1.08, -0.16], "H 99": [-0.04, -0.31, 0.02], "H 100": [0.38, -0.79, 8.57], "H 101": [0.19, 0.37, 0.58], "F 102": [-1.91, -1.77, 5.84], "H 103": [0.38, -0.6, 0.01]}}, "notes_on_the_results": {"doubts": ["At 15.4 eV, HfF(OH)₄ came clear with no moment, though it has an odd number of electrons when neutral. So it's probably an ion there, and the binding that remains, 2.69 eV (17% of the kick), includes the cost of making it neutral. As an ion, it may leave after a weaker kick."]}, "run_times": ["r²SCAN relaxation in VASP (104 atoms): 503 s on 32 vCPUs (AMD EPYC).", "single point in VASP (r²SCAN), 8 runs (94 to 104 atoms): 157 to 1,328 s each on 32 vCPUs (AMD EPYC, Intel Xeon).", "single points of a free atom or molecule in VASP, in several spin states (r²SCAN), 5 runs (2 to 10 atoms): 111 to 765 s each on 16 vCPUs (AMD EPYC, Intel Xeon).", "a leg of a r²SCAN trajectory in VASP, 14 runs (104 atoms): 145 to 4,665 s each on 32 vCPUs (AMD EPYC, Intel Xeon).", "single points in VASP (r²SCAN, r²SCAN+rVV10, PBEsol, RPBE), 2 runs (102 to 104 atoms): 236 to 693 s each on 32 vCPUs (AMD EPYC, Intel Xeon).", "single points of a free atom or molecule in VASP, in several spin states (r²SCAN, r²SCAN+rVV10, PBEsol, RPBE) (2 atoms): 204 s on 16 vCPUs (AMD EPYC).", "r²SCAN single point in VASP, with Bader's charges by critic2 (104 atoms): 136 s on 32 vCPUs (AMD EPYC).", "single points in VASP (r²SCAN, HSE06), 2 runs (102 to 104 atoms): 905 to 2,037 s each on 32 vCPUs (AMD EPYC).", "single points of a free atom or molecule in VASP, in several spin states (r²SCAN, HSE06) (2 atoms): 147 s on 16 vCPUs (AMD EPYC)."]}